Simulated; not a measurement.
{"formula": "Li4WO5", "space_group": "P-1", "property": "point defect", "of": {"defect": "W vacancy"}, "method": {"name": "HSE06 supercell at one k-point, with the atoms held where r²SCAN left them after a search in PBEsol, and corrected for its size", "program": "VASP 6.6.1, with our DFT code for the band gap and the permittivities, and pydefect 0.10.1 for the correction", "known_error": "This sort of defect wasn't checked systematically, but donors' levels deeper than 0.1 eV were 0.3 eV from measured ones on average, and anion vacancies' 0.5 eV; it binds localised holes less deeply than our study in r²SCAN, by up to 2 eV in the widest gaps."}, "notes": ["Charges from +2 to −6 were calculated, in a supercell of 100 atoms whose images lie 10.1 Å apart. There, at one mean-value k-point, away from Γ, VASP relaxed 97 defect structures with PBEsol, and then, with r²SCAN, the best at each charge that the defect held. A relaxation stops, often at its first step in the second functional, once it is predicted to gain under 4 meV more in the first or 8 meV in the second, and that gain is counted. One that runs out of steps may have up to 50 meV left. The size correction (after Kumagai and Oba) uses a static permittivity of 15 to 23 by axis.", "Only the nearest neighbours are listed, so longer bonds may be left out.", "The remaining notes are on the crystal's structure and ground state.", "In a wide-gap oxide of Ti, V, Nb, Ta, Mo or W, the gap in r²SCAN is typically 0 to 15% below the measured edge of absorption, by our tests."], "caution": "Some of these results are doubtful; see the notes after them.", "structure": {"cell": {"a": 5.059, "b": 5.094, "c": 7.703, "alpha": 108.5, "beta": 101.8, "gamma": 101.29}, "sites": [["Li", "1a", 0, 0, 0], ["Li", "1f", 0.5, 0, 0.5], ["Li", "2i", 0.0703, 0.1929, 0.6977], ["Li", "2i", 0.1945, 0.3846, 0.3893], ["Li", "2i", 0.2788, 0.5965, 0.0982], ["W", "2i", 0.3917, 0.7795, 0.7821], ["O", "2i", 0.0737, 0.6094, 0.8451], ["O", "2i", 0.1663, 0.8118, 0.5722], ["O", "2i", 0.2779, 0.0107, 0.249], ["O", "2i", 0.3684, 0.1752, 0.9583], ["O", "2i", 0.4494, 0.4313, 0.664]], "relaxed_in": "r²SCAN", "starting_structure": "a calculated one from the Open Quantum Materials Database"}, "values": {"host_band_gap_eV": 5.06, "stable_charges": [2, 1, 0, -1, -2, -5, -6], "transition_levels": [{"charges": "+2/+1", "above_valence_band_eV": 0.75, "below_conduction_band_eV": 4.31}, {"charges": "+1/0", "above_valence_band_eV": 1.85, "below_conduction_band_eV": 3.21}, {"charges": "0/-1", "above_valence_band_eV": 2.39, "below_conduction_band_eV": 2.67}, {"charges": "-1/-2", "above_valence_band_eV": 2.9, "below_conduction_band_eV": 2.16}, {"charges": "-2/-5", "above_valence_band_eV": 3.69, "below_conduction_band_eV": 1.37}, {"charges": "-5/-6", "above_valence_band_eV": 4.17, "below_conduction_band_eV": 0.89}]}, "ground_state": {"method": "r²SCAN", "program": "our DFT code", "energy_above_hull_meV_per_atom": 0, "magnetic_order": "none"}, "notes_on_the_results": {"notes": ["VASP then ran HSE06 on ten of the defect's structures and on the perfect cell, with the atoms held. Those are the states that were stable in r²SCAN or might become so, and the hybrid hasn't tested any other charge. The valence-band top is the perfect cell's highest level, moved by r²SCAN's step from its k-point to the true top, and the gap of 5.1 eV is HSE06's by our DFT code. These values leave out spin–orbit coupling, which narrows the ground state's gap by 0.07 eV.", "As the Fermi level rises through the gap, the defect's charge goes from +2 to +1, then 0, then −1, then −2, then −5, then −6. (+2/+1) lies 0.75 eV above the valence-band top and 4.31 eV below the conduction-band bottom. (+1/0) lies 1.85 eV above the valence-band top and 3.21 eV below the conduction-band bottom. (0/−1) lies 2.39 eV above the valence-band top and 2.67 eV below the conduction-band bottom. (−1/−2) lies 2.90 eV above the valence-band top and 2.16 eV below the conduction-band bottom. (−2/−5) lies 3.69 eV above the valence-band top and 1.37 eV below the conduction-band bottom. It takes more than one electron at once (negative U), and there the charge −3 lies 0.43 eV higher and −4 lies 0.25 eV higher. (−5/−6) lies 4.17 eV above the valence-band top and 0.89 eV below the conduction-band bottom.", "Counting from the valence-band top, the study from r²SCAN's energies, in the same gap, has (+2/+1) at 1.11 eV; (+1/0) at 1.72 eV; (0/−1) at 2.28 eV; (−1/−2) at 2.94 eV; (−2/−4) at 3.52 eV; (−4/−5) unsettled at 3.69 eV; (−5/−6) at 4.33 eV. That study's energy at a charge of −5 isn't plain r²SCAN's, whose self-interaction tends to spread a carrier. The trapped hole's energy is taken from its orbital, as calculated in the same structure without that carrier.", "At a charge of −6, its 6 nearest O (at first 1.83 to 2.08 Å away) move about 0.3 Å outwards. At a charge of −5, with one unpaired electron and 86% of the atoms' spin on two O, its 6 nearest O (at first 1.83 to 2.08 Å away) move about 0.25 Å outwards. At a charge of −2, one O atom nearby moves 1.6 Å, into the empty site, and then has 2 O at 1.48 Å. At a charge of −1, with one unpaired electron and 85% of the atoms' spin on one O, one O atom nearby moves 1.6 Å, into the empty site, and then has 2 O at 1.46 Å. At a charge of 0, one O atom nearby moves 1.1 Å towards the site, and then has 2 O at 1.41 to 1.60 Å, while one other O atom moves 1.1 Å towards the site, and 4 atoms have between them formed 2 O–O bonds of 1.41 Å.", "At a charge of +2, HSE06 leaves a force of 1.2 eV/Å, net of any in the perfect cell, on an atom, so that state might gain up to some tenths of an eV by relaxing. With self-interaction taken out, the study in r²SCAN traps a hole 4.33 eV from the valence-band top, at a charge of −5. Methods can differ by half an eV or more on such a carrier, even on one structure.", "At a charge of −4 or above, the vacancy's holes can bond the anions around it in many ways. So further starting structures brought those anions together, or moved one towards the empty site. The most promising new structures, if any, were also relaxed in r²SCAN, and count where it finds them clearly lower. A still lower one isn't ruled out. At a charge of −6 the correction for the cell's size is 5.8 eV. It takes the charge as a point, and hasn't been tested here at so high a charge, so what rests on that state is less sure than usual.", "In the study in r²SCAN, the last electron at a charge of −6 is bound hardly more deeply, if at all, than one that traps itself in the perfect crystal, which gains 0.86 eV with its self-interaction avoided. So it may belong or pass to the host, and that charge may not be stable. In such a compound of W, HSE06's gap may be too wide as well as too narrow, and the levels' depths err with it.", "The remaining notes are on the crystal's structure and ground state.", "Learned potentials relaxed some other structures of this formula and put them higher, and DFT didn't calculate them, so one may still be lower."]}, "run_times": {"this_property": ["Our DFT code, r²SCAN single point (20 atoms, 72 k-points): 14 s on 4 vCPUs (AMD EPYC).", "Our DFT code, HSE06 single point with band energies (20 atoms, 40 k-points, bands at 7 k-points): 95 s on 16 vCPUs (AMD EPYC).", "Our DFT code, r²SCAN single point with band energies (20 atoms, 120 k-points, bands at 4 k-points): 5 s on 16 vCPUs (AMD EPYC).", "Our DFT code, r²SCAN DFPT Γ-point phonons, permittivity and Born charges with their ground state (20 atoms, 72 k-points, further k-points of its own for the field's response): 46 s on 16 vCPUs (AMD EPYC).", "pydefect, finite-size charge corrections, 116 runs: 2 to 3 s each on 4 vCPUs, summing to 4.1 min.", "Its runs, timed or not, include those on the perfect crystal, and the semilocal search for the defect's structures."]}}